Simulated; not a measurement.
{"step": "CHNH* → HCN* + H*", "face": "CoSi₂(111)", "about": "Part of a network of reactions for the thermal atomic layer deposition of CoSi2 on itself. The slab was cut from the crystal at rev-vdW-DF2's lattice (a = 5.349 Å), and is 10.7 Å thick, with its lowest 50% of atoms held and Si outermost. In rev-vdW-DF2 it had the lowest surface energy of 18 endings of 9 low-index faces that aren't polar, each in its smallest cell, at chemical potentials midway between those of the film's equilibria with its two neighbouring solids. In rev-vdW-DF2's tests of this slab with Cl, CO and an adatom, a finer k-mesh than the energies' moved an energy of adsorption by up to 0.02 eV (1.6%), a wider cell (where the site was the same) by 0.01 eV (1.2%), and more held layers by 0.09 eV (7.5%), where the percentages are of those energies' mean size.", "method": "Plane-wave PAW DFT in our DFT code. rev-vdW-DF2 made the structures and vibrations, from starts that learned potentials proposed, and r²SCAN+rVV10, optB88-vdW and RPBE are single points on those structures. optB88-vdW is close kin to rev-vdW-DF2, so their agreement shows little, and RPBE has no dispersion, so it binds large fragments too weakly. A star marks what is adsorbed. Each fragment is alone in its cell on a clean face, where a film that grows is crowded and rough. Energies are electronic, with no zero-point energy unless they say so. The slab is Co36Si72, with its lowest 54 atoms held, in a cell of 1.12 nm² by 27.5 Å, with a dipole correction. Its k-mesh is 2×2 shifted for structures and 3×3 shifted for energies, which are extrapolated from a Gaussian smearing of 0.2 eV. Each energy had a search for lower electronic states. rev-vdW-DF2's also tested for a magnet, and the other methods have spin only where it found one. Wavenumbers are with the slab held still, so by the reduced mass the stretch of a bond to one of its atoms is too low, by up to about half where that atom is much the lighter. Reactants and products are each at their lowest found, and apart, from runs that aren't among those timed here. Atoms count as bonded within 1.22 times the sum of their covalent radii plus 0.1 Å, and hollows of different stacking aren't told apart.", "search": "The learned potential PET-MAD began 18 scans and 40 guesses with the bonds half made, and refined the lowest, which it also tried at 24 other places. Another learned potential climbed from 32 copies of the lowest tops. DFT tried 4 of the lowest paths, and a lower one may exist. Moves between sites and conformers are taken to be faster than the step. One calculator jumped between all these structures, which is the likely cause of any warning on its trajectory's energy.", "known_errors": ["Against 15 barriers of small molecules on Ru, Rh, Ir and NiAl, derived from measurements (three are those of functionals that match molecular beams, one of them RPBE), the mean absolute error was 0.41 eV (46% of the mean size) in rev-vdW-DF2, 0.50 (55%) in r²SCAN+rVV10, 0.35 (39%) in optB88-vdW and 0.16 (18%) in RPBE. On average rev-vdW-DF2 put the 7 from the gas 0.56 eV (77%) too low, the 5 splittings on the surface 0.29 eV (31%) too low and the 3 recombinations 0.28 eV (22%) too high. In rev-vdW-DF2, 29 differences between them of over 0.2 eV (0.87 on average) were 58% off, and 86% had the right sign. So rev-vdW-DF2 missed our pass mark (0.2 eV and 25%, with differences under 50% off and 85% right in sign). RPBE met it. Trends between faces are barely tested. No measured case had a halogen, a precursor or a large ligand, or was on Mo or a silicide.", "A random 162 steps were searched again on PET-MAD alone, about three times as hard and from another seed. In rev-vdW-DF2 its top was over 0.1 eV lower (about 14% of a typical barrier) in 24, and that much higher in 11. Only 10 of the lower ones were converged saddles that lead to the products, and those were at most 0.5 eV lower.", "As a test of the program alone, VASP made r²SCAN+rVV10 single points on the same structures for 1099 steps of smaller fragments without spin. Its barriers differed from our DFT code's by a mean 0.004 eV (0.6% of their mean size), and by at most 0.03."], "outcome": "The top is a saddle that was converged on DFT's forces, with a negative curvature along its mode. DFT relaxations from its two sides gave the structures before and after it. Those could stop at 0.05 eV/Å, so either may be a shelf and no true minimum.", "top_above_the_reactants_eV": {"rev-vdW-DF2": 1.38, "r²SCAN+rVV10": 1.51, "optB88-vdW": 1.4, "RPBE": 1.45, "range": "0.13 eV, 9% of their mean size (0.13 eV without RPBE)"}, "reaction_energy_eV": {"rev-vdW-DF2": 0.26, "r²SCAN+rVV10": 0.23, "optB88-vdW": 0.26, "RPBE": 0.24, "range": "0.03 eV, 12% of their mean size (0.03 eV without RPBE)", "signs": "agree"}, "rates": {"about": "By transition-state theory, at kT/h over the highest in free energy of the top and the two sides, with no tunnelling, diffusion or count of equivalent paths. Where two fragments meet, a constant is per site, and is to be multiplied by both coverages. The adsorbate's atoms vibrate harmonically on a rigid slab, with imaginary modes and those under 50 cm⁻¹ raised to that, which understates the entropy of what is loosely bound.", "°C": [200, 300, 400], "forward": {"rev-vdW-DF2_zero_point_change_to_the_top_eV": -0.19, "rev-vdW-DF2_prefactor_over_the_top_at_300_°C_per_s": "9.2e+12", "log10_rate_constant_per_s": {"rev-vdW-DF2": [0.2, 2.5, 4.1], "r²SCAN+rVV10": [-1.1, 1.4, 3.2], "optB88-vdW": [0.1, 2.4, 4.0], "RPBE": [-0.5, 1.9, 3.6], "range": [1.3, 1.1, 0.9], "range_without_RPBE": [1.3, 1.1, 0.9]}}, "backward": {"rev-vdW-DF2_zero_point_change_to_the_top_eV": -0.03, "rev-vdW-DF2_prefactor_over_the_top_at_300_°C_per_s": "5.6e+12", "log10_rate_constant_per_s": {"rev-vdW-DF2": [1.1, 3.1, 4.6], "r²SCAN+rVV10": [-0.6, 1.7, 3.4], "optB88-vdW": [0.9, 3.0, 4.5], "RPBE": [0.1, 2.3, 3.9], "range": [1.7, 1.4, 1.2], "range_without_RPBE": [1.7, 1.4, 1.2]}}}, "in_rev-vdW-DF2": {"apart": {"CHNH*": "C to 1 Co and 1 Si; N to 1 Co and 1 Si", "HCN*": "C to 1 Co and 1 Si; N to 1 Co and 1 Si", "H*": "H to 1 Co and 1 Si"}, "along_the_path": {"before": {"eV_against_the_top_on_the_structures_mesh": -1.39, "parting_N3–H4_Å": 1.03, "bonded": "C to 1 Co and 1 Si; N to 1 Co and 1 Si"}, "top": {"eV_against_the_top_on_the_structures_mesh": 0.0, "parting_N3–H4_Å": 1.53, "bonded": "C to 1 Co and 1 Si; N to 1 Co and 1 Si; H to 1 Si"}, "after": {"eV_against_the_top_on_the_structures_mesh": -0.86, "parting_N3–H4_Å": 3.02, "bonded": "C to 1 Co and 1 Si; N to 1 Co and 1 Si; H to 1 Si"}}, "at_the_top": {"bonds_to_the_slab_Å": {"C1–Si(s)": [1.89], "C1–Co(s)": [2.06], "N3–Si(s)": [1.83], "N3–Co(s)": [2.02], "H4–Si(s)": [1.72]}, "own_bonds_Å": {"C1–H2": 1.1, "C1–N3": 1.36}, "bader_charge_e": -1.64, "bader_charges_e": {"C1": -0.26, "H2": 0.06, "N3": -1.34, "H4": -0.09}, "work_function_eV": {"clean": 5.15, "with_it": 4.97}, "d_band_centre_of_the_bonded_atoms_when_clean_eV": -1.26, "largest_move_of_a_slab_atom_Å": 0.17, "wavenumbers_cm-1": "1325i 272 373 429 458 579 819 982 1167 1205 1243 2912", "structure_Å": "C1 0.00 0.00 1.21; H2 -0.94 0.02 1.79; N3 0.60 -1.22 1.17; H4 -0.66 -2.09 1.30; Co(s) 0.01 -0.77 -0.71; Si(s) 0.17 1.49 0.06; Si(s) 1.96 -1.86 0.13; Si(s) -1.87 -2.00 0.07"}}, "run_times": ["a search for a fragment's poses with the learned potential PET-MAD (112 atoms): 258 s on 16 vCPUs (AMD EPYC).", "a search for a step's saddles with the learned potential PET-MAD (112 atoms): 1,409 s on 16 vCPUs (AMD EPYC).", "rev-vdW-DF2 search for a saddle and its ends in our DFT code, with the learned potential PET-MAD choosing the steps, 2 runs (112 atoms): 525 to 1,116 s each on 16 vCPUs (AMD EPYC).", "rev-vdW-DF2 relaxation of a slab in our DFT code (108 atoms): 32 s on 16 vCPUs (AMD EPYC).", "rev-vdW-DF2 single point on a slab in our DFT code, with a search for lower electronic states, 3 runs (108 to 112 atoms): 19 to 419 s each on 16 vCPUs (AMD EPYC).", "r²SCAN+rVV10 single point on a slab in our DFT code, with a search for lower electronic states, 2 runs (108 to 112 atoms): 115 to 220 s each on 16 vCPUs (AMD EPYC).", "optB88-vdW single point on a slab in our DFT code, with a search for lower electronic states, 2 runs (108 to 112 atoms): 45 to 71 s each on 16 vCPUs (AMD EPYC).", "RPBE single point on a slab in our DFT code, with a search for lower electronic states, 2 runs (108 to 112 atoms): 34 to 50 s each on 16 vCPUs (AMD EPYC).", "searches for saddles and their ends with a learned potential, and not DFT (112 atoms): 21 s on one shared H100.", "rev-vdW-DF2 force constants of an adsorbate by finite differences in our DFT code (112 atoms): 575 s on 16 vCPUs (AMD EPYC)."]}